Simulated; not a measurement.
{"formula": "NaCaYH6", "space_group": "P-6", "property": "band gap", "method": {"name": "HSE06, without phonons or spin–orbit coupling, but for the values that name the coupling", "program": "dft", "known_error": "In our tests on crystals other than halides to which it gave 4 to 6 eV, HSE06 missed 14 measured band gaps by 0.4 eV on average, nearly always too narrow, and 28 edges of absorption by as much, either way."}, "notes": ["HSE06's band edges were sought on its k-mesh, at points where the ground state's bands lie at or near their edges, and where its own levels pointed to a narrower gap. So a place that symmetry doesn't fix is usually taken from those bands, and is only rough.", "Coordinates of k are in the reciprocal axes of the conventional cell."], "values": {"band_gap_eV": 4.18, "gap_type": "indirect", "valence_top_at": "M", "conduction_bottom_at": "near k = (0.33, 0.33, 0.31)", "least_direct_gap_eV": 4.67, "least_direct_gap_at": "M", "band_gap_with_spin_orbit_eV": 4.17}, "structure": {"cell": {"a": 5.812, "c": 3.482}, "sites": [["Na", "1a", 0, 0, 0], ["Ca", "1c", "1/3", "2/3", 0], ["Y", "1f", "2/3", "1/3", 0.5], ["H", "3j", 0.4246, 0.0983, 0], ["H", "3k", 0.0685, 0.6979, 0.5]], "relaxed_in": "r²SCAN", "starting_structure": "a calculated one, made by putting other elements into a structure from the Materials Project or the Crystallography Open Database and relaxing it with the learned potential PET-OMat"}, "ground_state": {"method": "r²SCAN", "program": "dft", "energy_above_hull_meV_per_atom": 0, "band_gap_eV": 3.61, "magnetic_order": "none"}, "notes_on_the_results": {"notes": ["The gap with spin–orbit coupling is HSE06's, less the 0.01 eV that the coupling takes from the gap in r²SCAN on this structure.", "The remaining notes are on the crystal's structure and ground state.", "The crystal's relaxation began in space group P3 with 9 atoms in the primitive cell, and ended within 0.03 Å of the higher symmetry of space group P-6."]}, "run_times": {"this_property": ["HSE06 single point with band energies (9 atoms, 48 k-points, bands at 5 k-points): 8 s on 16 vCPUs (Intel Xeon).", "r²SCAN+SOC single point with band energies (9 atoms, 112 k-points, with a search for the band edges over many further k-points): 10 s on 16 vCPUs (AMD EPYC).", "Together these used 4.8 vCPU-minutes.", "Of these, the runs added for a study of the band edges with spin–orbit coupling (methods run: r²SCAN+SOC) used 2.7 vCPU-minutes.", "A calculation may also rest on runs that weren't added for it."]}}